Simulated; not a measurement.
{"formula": "BaPd2", "space_group": "Fd-3m", "property": "phonon-limited electrical resistivity", "method": {"name": "Harmonic phonons and their coupling to the electrons by linear response in r²SCAN, without spin–orbit coupling, and then the Boltzmann equation, whose result our own script scales to the converged plasma energy", "program": "dft", "known_error": "In our tests it gave 0.35 to 1.6 times the measured resistivities of 37 compounds, and typically 0.85 times."}, "notes": ["The mesh of phonons stands for a supercell 11 Å wide. The electrons' smearing of 0.4 eV, with which the phonons were calculated, can hide a weak charge-density wave. For the sums over the Fermi surface, the phonons and their coupling were interpolated onto a much denser mesh.", "The wire is a square one along an edge of the cubic cell, whose walls scatter every electron diffusely. Wires in other directions may differ: in our two tests on cubic metals, they gave up to 7% more in NiAl, and about twice as much in ReO₃.", "The mean free path isn't scaled to the converged plasma energy, and its convergence with the mesh for the Fermi surface wasn't checked. With an eighth of the points on the mesh for the Fermi surface, the resistivity comes out within 1%, and the wire's differs by under 1%. The full mesh's density of states is within 3% of the converged one. The phonons' own mesh wasn't refined.", "In our tests on 20 superconductors, λ in r²SCAN was typically 1.5 times the value inferred from experiment."], "values": {"resistivity_300K_microohm_cm": 37, "resistivity_rise_300K_percent_per_K": 0.34, "resistivity_77K_microohm_cm": 8.2, "resistivity_of_8nm_wire_along_best_of_three_axes_300K_microohm_cm": 100, "current_weighted_mean_free_path_300K_nm": 23, "drude_lifetime_300K_fs": 33, "electronic_thermal_conductivity_by_wiedemann_franz_300K_W_per_m_K": 20, "plasma_energy_eV": 2.0, "root_mean_square_fermi_speed_1e6_m_per_s": 0.4, "states_of_both_spins_at_fermi_level_per_eV_per_atom": 0.2, "electron_phonon_coupling_lambda": 0.13, "transport_electron_phonon_coupling": 0.13, "phonon_energy_below_which_half_of_the_transport_coupling_lies_meV": 8.9, "phonon_energy_below_which_half_of_the_resistivity_at_77K_lies_meV": 8.5}, "structure": {"origin_choice": 2, "cell": {"a": 8.013}, "sites": [["Ba", "8a", 0.125, 0.125, 0.125], ["Pd", "16d", 0.5, 0.5, 0.5]], "relaxed_in": "r²SCAN", "starting_structure": "a calculated one from the Materials Project"}, "ground_state": {"method": "r²SCAN", "program": "dft", "energy_above_hull_meV_per_atom": 0, "magnetic_order": "none"}, "notes_on_the_results": {"notes": ["In μΩ cm, the resistivity is 1207 times the transport coupling, λ_tr, over the square of the plasma energy in eV, times 0.99 for how fully 300 K excites the phonons, and times 0.93 for the rest: the current favours the states that scatter least, and the bands change within kT of the Fermi level. The rise with temperature and the value at 77 K are by Ziman's formula, which at 77 K lay 10 to 80% above the full Boltzmann equation in our tests."]}, "run_times": {"this_property": ["r²SCAN single point, 2 runs (6 atoms): 4 s (4×4×4 k-mesh) and 4 s (9×9×9 k-mesh) on 4 vCPUs.", "r²SCAN relaxation (6 atoms, 7×7×7 k-mesh, 2 steps): 6 s on 4 vCPUs (Intel Xeon).", "r²SCAN DFPT electron–phonon coupling with its ground state, Boltzmann resistivity and Eliashberg equations (6 atoms, 6×6×6 k-mesh, 2×2×2 q-mesh, 16×16×16 fine k- and q-mesh): 8.7 min on 16 vCPUs (AMD EPYC).", "Together these used 2.3 vCPU-hours."]}}